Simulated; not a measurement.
{"formula": "La8Ni2Ru", "space_group": "C2/m", "property": "orbital make-up of the electronic states", "method": {"name": "r²SCAN, with Löwdin's projections of the states", "program": "our DFT code", "known_error": "In our tests on 61 crystals, our DFT code and VASP agreed within 0.05 eV on a centre and 1 point on a share nine times in ten, but another choice of orbitals often changes a share by 10 to 60% of itself, and typically moves a centre by 0.1 eV, or by 0.3 for an early metal's d and 0.7 for a metal's p."}, "notes": ["Our DFT code projects the states on free atoms' orbitals, made orthogonal by Löwdin's method, and our own script averages over energy, so counts and shares are approximate.", "A shell's centre is the mean energy of the middle 80% of its filled states, over all its element's atoms, and its marks are the means around their 10% and 90% points. Its count includes its share of the bonds, so a formally empty shell has one too.", "Energies are from the Fermi level, and states are counted down to −12 eV, or −17 for La 5d. A shell may have gaps between its marks, so its centre is a mean and needn't be a level. Weight in a distant band can pull a mark far out, and the centre too.", "Densities of states are of both spins, and are converged to about 5%, except beside narrow peaks and in dips. Those at the Fermi level are averaged over about 0.1 eV, so beside a steep edge they take in its tail.", "The rest of the states lies in shells that aren't named, such as most elements' outer s, or in no orbital, as between the atoms. Most metals' empty p shells aren't projected on, so their neighbours' counts and shares take in part of that weight.", "The d shell of La is wide enough to take in part of the neighbours' states, so its weight in the filled states and at the Fermi level can be too high.", "The f shell of La is empty in the free atom, so its count is mixed in from other states, and its weight in the filled states and at the Fermi level depends much on the projection."], "caution": "The crystal's structure or ground state is in some doubt; see the notes after the results.", "values": {"filled_shells": {"La 5d": {"electrons_per_atom": 2.2, "centre_eV": -1.35, "lower_mark_eV": -2.8, "upper_mark_eV": -0.2}, "La 4f": {"electrons_per_atom": 0.1, "centre_eV": -1.39, "lower_mark_eV": -2.8, "upper_mark_eV": -0.2}, "Ni 3d": {"electrons_per_atom": 8.8, "centre_eV": -2.01, "lower_mark_eV": -2.6, "upper_mark_eV": -1.3}, "Ru 4d": {"electrons_per_atom": 7.3, "centre_eV": -2.41, "lower_mark_eV": -3.0, "upper_mark_eV": -1.6}}, "states_at_the_fermi_level_per_eV_per_atom": 0.97, "mean_states_per_eV_per_atom_in_ranges_from_the_fermi_level": {"−1.5 to 0 eV": 0.98, "−0.3 to 0 eV": 1.14, "0 to 0.3 eV": 0.95, "0 to 1.5 eV": 1.38}, "shares_at_the_fermi_level_percent": {"La 5d": 71, "La 4f": 7, "Ni 3d": 4, "Ru 4d": 3, "the rest": 15}, "states_at_the_fermi_level_per_eV_per_atom_of_its_element": {"La 5d": 0.94, "La 4f": 0.093, "Ni 3d": 0.23, "Ru 4d": 0.34}}, "structure": {"cell": {"a": 12.977, "b": 7.423, "c": 7.426, "beta": 91.93}, "sites": [["La", "4i", 0.2082, 0, 0.8918], ["La", "4i", 0.2811, 0, 0.4093], ["La", "8j", 0.0333, 0.2585, 0.2606], ["Ni", "4i", 0.0985, 0, 0.5583], ["Ru", "2a", 0, 0, 0]], "relaxed_in": "r²SCAN", "starting_structure": "a calculated one from the Alexandria database"}, "ground_state": {"method": "r²SCAN", "program": "our DFT code", "energy_above_hull_meV_per_atom": 84, "magnetic_order": "ferromagnetic"}, "notes_on_the_results": {"notes": ["Within 1.5 eV of the Fermi level the density of states, per eV and atom and averaged over about 0.1 eV, is highest (2.17) at the upper end of that range. Within 1.5 eV of the Fermi level it is lowest (0.65) at −1.25 eV.", "The remaining notes are on the crystal's structure and ground state.", "DFT often gives a metal weak moments that the real one lacks, so this one's may not be real."]}, "run_times": {"this_property": ["Our DFT code, r²SCAN single point with density of states (11 atoms, 180 k-points, 900-point k-mesh for the density of states, spin-polarised): 14 min on 16 vCPUs (AMD EPYC)."]}}